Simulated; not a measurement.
{"material": "BePd on Ga₂AsSb(001)", "family": "metallic compounds on III–V and II–VI semiconductors", "design": {"semiconductor": "Ga2AsSb", "face": "(001)", "contact": "BePd"}, "name": "BePd on Ga₂AsSb(001)", "semiconductor": "Ga2AsSb", "semiconductor_face": "(001)", "contact": "BePd", "contact_structure": "relaxed from COD 9008808", "contact_space_group": "Pm-3m", "spin": "none, so any magnetic order is left out", "terminating_element": null, "segregated_element": null, "method": "Periodic cells of alternating semiconductor and contact, each with two interfaces and its own orientation of the contact, which takes the strain. The learned potential PET-MAD chose each cell's endings and arrangement. Our DFT code then relaxed all but the semiconductor's middle in r²SCAN (PAW, 480 eV). A barrier joins r²SCAN's Fermi level to the bulk's HSE06 band edges through the electrostatic potential in that middle, with spin–orbit coupling in the valence edge. It and the interface energy are means of the cell's two interfaces. The interface energy is against the bulk semiconductor and the strained contact, whose strain energy is the learned potential's, at the chemical potentials given, which are in the middle of any range that is left free, and against the pure element for any added atoms. That with no reservoir has each cell at the potentials that favour it least, of those that the two crystals allow with the difference between the two mixed elements held as given. A relaxation has settled once its forces are under 0.12 eV/Å and the next step promises under 0.03 eV, or once they are under 0.35 eV/Å and two steps have gained under 0.03 eV.", "check_against_measurements": {"summary": "This method failed its comparison with measurements on such contacts. Against 47 published barriers of cleanly laid contacts on III–V crystals, nearly all pure metals and two on an antimony-covered face, it was 0.30 eV off (root mean square), and 0.19 eV too low on average. The difference between two contacts on one crystal was 0.22 eV off, which is worse than the 0.17 eV of predicting none, though the difference between two semiconductors under one metal did beat that. These compounds, the ordered alloys and interface energies are unchecked. So these values are this method's, and aren't known to be a real contact's.", "properties": {}}, "notes": ["arsenic's chemical potential is against its layers as r²SCAN relaxed them, which lie much further apart than in grey arsenic", "every interface is clean and at 0 K; the search lets the outer 3 to 4 Å of each crystal mix, which for a reactive metal can take up most or all of the contact, as that may be only 11 Å thick", "the search is short and can miss the lowest arrangement, and the barriers have no image lowering or band bending", "the k-mesh is shifted to leave out the zone's centre, so states at a band's very edge aren't sampled; a negative barrier means that the Fermi level lies in the band, and its size is rough", "VASP supplied the band edges' small steps from the k-mesh to the true extrema, and the spin–orbit shift", "the two mixed elements' chemical potentials differ as the energies of formation of GaAs and GaSb do, or as nearly as the contact allows", "Ga₂AsSb is an ordered crystal, which stands for the alloy with equal parts", "a parent compound's calculated gap is 0.2 to 0.4 eV too narrow, so this crystal's is probably narrower than the real alloy's"], "caution": "Some of these results are doubtful; see the notes after them.", "electron_barrier_eV": 0.14, "hole_barrier_eV": 0.28, "hse06_band_gap_eV": 0.41, "interface_energy_J_per_m2": 0.7, "interface_energy_with_no_reservoir_J_per_m2": 1.42, "values_are": "means over the cells", "cells_without_a_result": 0, "barrier_standard_error_eV": 0.08, "barrier_standard_error_is": "from the 0.14 eV by which such a contact's cells usually scatter", "chemical_potentials_against_the_elements_eV": {"Ga": -0.2, "As": -0.63, "Sb": -0.2, "Be": -0.58, "Pd": -0.58}, "cells": [{"contact_face": "(100)", "contact_strains_percent": [-1.0, -1.0], "area_angstrom2": 69.7, "formula": "As16Be36Ga38Pd46Sb20", "electron_barrier_eV": 0.17, "hole_barrier_eV": 0.24, "interface_energy_J_per_m2": 0.54, "rough_electron_barriers_at_the_semiconductors_upper_and_lower_faces_from_the_field_in_its_middle_eV": [0.11, 0.24], "k_mesh": [4, 4, 1], "largest_force_eV_per_angstrom": 0.05, "relaxation_settled": true, "thickest_mixed_layer_angstrom": 0.8, "contact_atoms": 82, "contact_atoms_over_3.6_angstrom_from_the_semiconductors": 57, "structure_from_the_learned_potential": {"lattice_angstrom": [[8.351, 0.0, 0.0], [0.0, 8.351, 0.0], [3.512, -1.374, 40.985]], "species": ["Pd", "Pd", "Pd", "Pd", "Pd", "Pd", "Pd", "Pd", "Pd", "Be", "Be", "Be", "Be", "Be", "Be", "Be", "Be", "Be", "Pd", "Pd", "Pd", "Pd", "Pd", "Pd", "Pd", "Pd", "Pd", "Ga", "Ga", "Ga", "Ga", "Ga", "Pd", "Sb", "Sb", "Sb", "Sb", "Ga", "Ga", "Ga", "Ga", "As", "As", "As", "As", "Ga", "Ga", "Ga", "Ga", "Sb", "Sb", "Sb", "Sb", "Ga", "Ga", "Ga", "Ga", "As", "As", "As", "As", "Ga", "Ga", "Ga", "Ga", "Sb", "Sb", "Sb", "Sb", "Ga", "Ga", "Ga", "Ga", "As", "As", "As", "As", "Ga", "Ga", "Ga", "Ga", "Sb", "Sb", "Sb", "Sb", "Ga", "Ga", "Ga", "Ga", "As", "As", "As", "As", "Ga", "Ga", "Ga", "Ga", "Sb", "Sb", "Sb", "Sb", "Ga", "Pd", "Pd", "Pd", "Pd", "Pd", "Pd", "Pd", "Pd", "Pd", "Be", "Be", "Be", "Be", "Be", "Be", "Be", "Be", "Be", "Pd", "Pd", "Pd", "Pd", "Pd", "Pd", "Pd", "Pd", "Pd", "Be", "Be", "Be", "Be", "Be", "Be", "Be", "Be", "Be", "Pd", "Pd", "Pd", "Pd", "Pd", "Pd", "Pd", "Pd", "Pd", "Be", "Be", "Be", "Be", "Be", "Be", "Be", "Be", "Be"], "cartesian_positions_angstrom": [[6.26, 2.747, -16.805], [6.259, 5.538, -16.8], [3.462, 2.743, -16.799], [3.461, 5.541, -16.794], [0.685, 5.538, -16.79], [0.686, 2.746, -16.79], [0.685, 8.316, -16.766], [3.458, 8.316, -16.75], [6.254, 8.317, -16.74], [4.857, 4.146, -15.382], [7.676, 4.145, -15.328], [4.841, 1.328, -15.288], [4.84, 6.955, -15.282], [7.699, 1.331, -15.273], [7.698, 6.953, -15.269], [2.022, 4.143, -15.281], [2.026, 1.321, -15.255], [2.026, 6.96, -15.252], [6.258, 2.741, -14.023], [6.259, 5.546, -14.011], [3.446, 2.75, -14.021], [3.444, 5.53, -14.008], [0.681, 5.521, -13.904], [6.247, 8.32, -13.889], [0.679, 2.759, -13.911], [3.42, 8.316, -13.825], [0.694, 8.316, -13.804], [4.97, 4.14, -12.382], [2.113, 1.541, -12.115], [2.102, 6.738, -12.108], [6.288, 1.456, -11.845], [6.274, 6.847, -11.839], [2.602, 4.125, -11.646], [0.073, 2.045, -10.371], [0.062, 6.309, -10.359], [4.13, 6.292, -10.287], [4.144, 2.052, -10.286], [0.008, 4.177, -8.759], [0.038, 8.356, -8.695], [4.168, 4.173, -8.638], [4.127, 8.344, -8.584], [6.281, 8.354, -7.313], [6.29, 4.177, -7.318], [2.061, 0.003, -7.237], [2.066, 4.177, -7.304], [6.267, 6.266, -5.921], [6.267, 2.091, -5.92], [2.084, 6.25, -5.899], [2.084, 2.108, -5.898], [8.351, 6.264, -4.326], [0.0, 2.088, -4.326], [4.176, 6.264, -4.326], [4.176, 2.088, -4.326], [0.0, 0.0, -2.748], [0.0, 4.176, -2.748], [4.176, 0.0, -2.748], [4.176, 4.176, -2.748], [6.264, 8.351, -1.374], [6.264, 4.176, -1.374], [2.088, 0.0, -1.374], [2.088, 4.176, -1.374], [6.264, 6.264, 0.0], [6.264, 2.088, 0.0], [2.088, 6.264, 0.0], [2.088, 2.088, 0.0], [8.351, 6.264, 1.579], [0.0, 2.088, 1.579], [4.176, 6.264, 1.579], [4.176, 2.088, 1.579], [0.0, 0.0, 3.158], [0.0, 4.176, 3.158], [4.176, 0.0, 3.158], [4.176, 4.176, 3.158], [6.264, 8.351, 4.531], [6.264, 4.176, 4.531], [2.088, 0.0, 4.531], [2.088, 4.176, 4.531], [6.254, 6.274, 5.911], [6.255, 2.078, 5.911], [2.09, 6.273, 5.912], [2.09, 2.08, 5.913], [-0.005, 6.295, 7.484], [-0.005, 2.05, 7.484], [4.173, 2.048, 7.514], [4.173, 6.298, 7.515], [-0.011, 4.173, 8.977], [4.185, 4.173, 9.015], [0.004, -0.003, 9.128], [4.171, -0.002, 9.183], [2.061, 4.171, 10.324], [6.287, 4.17, 10.369], [6.297, -0.005, 10.58], [2.05, -0.003, 10.589], [2.024, 6.131, 11.837], [2.025, 2.212, 11.838], [6.316, 6.175, 11.848], [6.321, 2.165, 11.849], [4.18, 5.834, 13.38], [4.184, 2.498, 13.381], [8.345, 5.776, 13.595], [-0.003, 2.561, 13.596], [2.888, 8.342, 14.105], [4.198, 4.163, 15.571], [7.007, 4.162, 15.634], [1.386, 4.164, 15.662], [1.395, 1.379, 15.674], [1.397, 6.949, 15.674], [6.996, 1.385, 15.705], [6.995, 6.942, 15.703], [4.224, 1.397, 15.785], [4.223, 6.93, 15.784], [8.356, 8.34, 17.02], [2.782, 2.804, 17.014], [2.781, 5.525, 17.016], [5.638, 2.823, 17.027], [5.639, 5.507, 17.027], [8.347, 2.786, 17.06], [8.348, 5.542, 17.058], [5.633, 8.34, 17.074], [2.778, 8.34, 17.081], [4.197, 4.162, 18.466], [1.407, 1.382, 18.514], [1.406, 6.943, 18.518], [1.412, 4.163, 18.513], [6.984, 4.163, 18.522], [6.979, 6.945, 18.538], [6.979, 1.38, 18.54], [4.196, 1.382, 18.534], [4.196, 6.941, 18.533], [5.582, 2.775, 19.931], [5.583, 8.338, 19.936], [5.583, 5.551, 19.93], [2.803, 2.775, 19.922], [2.8, 8.337, 19.928], [2.802, 5.552, 19.923], [0.025, 2.772, 19.939], [0.025, 8.337, 19.933], [0.025, 5.556, 19.941], [4.193, 1.378, 21.355], [4.193, 6.944, 21.358], [4.194, 4.162, 21.338], [1.412, 1.376, 21.357], [1.412, 6.945, 21.377], [1.412, 4.162, 21.357], [6.979, 1.376, 21.363], [6.979, 6.945, 21.371], [6.979, 4.163, 21.36], [5.584, 2.772, 22.787], [5.585, 8.329, 22.785], [5.584, 5.558, 22.783], [2.81, 2.772, 22.788], [2.806, 8.328, 22.791], [2.807, 5.559, 22.789], [0.017, 2.77, 22.795], [0.018, 8.326, 22.803], [0.018, 5.562, 22.803]]}, "structure_relaxed_in_r2scan": {"lattice_angstrom": [[8.351, 0.0, 0.0], [0.0, 8.351, 0.0], [3.49, -1.374, 40.987]], "species": ["Pd", "Pd", "Pd", "Pd", "Pd", "Pd", "Pd", "Pd", "Pd", "Be", "Be", "Be", "Be", "Be", "Be", "Be", "Be", "Be", "Pd", "Pd", "Pd", "Pd", "Pd", "Pd", "Pd", "Pd", "Pd", "Ga", "Ga", "Ga", "Ga", "Ga", "Pd", "Sb", "Sb", "Sb", "Sb", "Ga", "Ga", "Ga", "Ga", "As", "As", "As", "As", "Ga", "Ga", "Ga", "Ga", "Sb", "Sb", "Sb", "Sb", "Ga", "Ga", "Ga", "Ga", "As", "As", "As", "As", "Ga", "Ga", "Ga", "Ga", "Sb", "Sb", "Sb", "Sb", "Ga", "Ga", "Ga", "Ga", "As", "As", "As", "As", "Ga", "Ga", "Ga", "Ga", "Sb", "Sb", "Sb", "Sb", "Ga", "Ga", "Ga", "Ga", "As", "As", "As", "As", "Ga", "Ga", "Ga", "Ga", "Sb", "Sb", "Sb", "Sb", "Ga", "Pd", "Pd", "Pd", "Pd", "Pd", "Pd", "Pd", "Pd", "Pd", "Be", "Be", "Be", "Be", "Be", "Be", "Be", "Be", "Be", "Pd", "Pd", "Pd", "Pd", "Pd", "Pd", "Pd", "Pd", "Pd", "Be", "Be", "Be", "Be", "Be", "Be", "Be", "Be", "Be", "Pd", "Pd", "Pd", "Pd", "Pd", "Pd", "Pd", "Pd", "Pd", "Be", "Be", "Be", "Be", "Be", "Be", "Be", "Be", "Be"], "cartesian_positions_angstrom": [[6.267, 2.744, -16.822], [6.273, 5.542, -16.813], [3.473, 2.748, -16.803], [3.471, 5.547, -16.802], [0.693, 5.544, -16.796], [0.694, 2.749, -16.797], [0.697, 8.318, -16.766], [3.474, 8.323, -16.729], [6.265, 8.321, -16.744], [4.852, 4.15, -15.389], [7.698, 4.142, -15.343], [4.85, 1.33, -15.265], [4.85, 6.956, -15.263], [7.725, 1.312, -15.25], [7.716, 6.983, -15.239], [2.037, 4.15, -15.271], [2.023, 1.327, -15.248], [2.029, 6.967, -15.244], [6.28, 2.749, -14.067], [6.282, 5.541, -14.055], [3.452, 2.762, -14.021], [3.451, 5.537, -14.012], [0.698, 5.526, -13.926], [6.251, 8.324, -13.874], [0.699, 2.769, -13.925], [3.428, 8.325, -13.841], [0.716, 8.324, -13.793], [5.015, 4.147, -12.427], [2.105, 1.564, -12.119], [2.089, 6.727, -12.115], [6.28, 1.553, -11.865], [6.258, 6.754, -11.86], [2.665, 4.142, -11.656], [0.072, 2.031, -10.364], [0.056, 6.316, -10.354], [4.11, 6.315, -10.294], [4.129, 2.025, -10.297], [0.009, 4.173, -8.787], [0.032, 8.352, -8.678], [4.148, 4.171, -8.676], [4.109, 8.347, -8.566], [6.273, 8.35, -7.301], [6.283, 4.172, -7.338], [2.049, 0.001, -7.214], [2.057, 4.175, -7.311], [6.267, 6.255, -5.927], [6.266, 2.092, -5.926], [2.082, 6.239, -5.898], [2.082, 2.114, -5.897], [8.351, 6.264, -4.326], [0.0, 2.088, -4.326], [4.176, 6.264, -4.326], [4.176, 2.088, -4.326], [0.0, 0.0, -2.748], [0.0, 4.176, -2.748], [4.176, 0.0, -2.748], [4.176, 4.176, -2.748], [6.264, 8.351, -1.374], [6.264, 4.176, -1.374], [2.088, 0.0, -1.374], [2.088, 4.176, -1.374], [6.264, 6.264, 0.0], [6.264, 2.088, 0.0], [2.088, 6.264, 0.0], [2.088, 2.088, 0.0], [8.351, 6.264, 1.579], [0.0, 2.088, 1.579], [4.176, 6.264, 1.579], [4.176, 2.088, 1.579], [0.0, 0.0, 3.158], [0.0, 4.176, 3.158], [4.176, 0.0, 3.158], [4.176, 4.176, 3.158], [6.264, 8.351, 4.531], [6.264, 4.176, 4.531], [2.088, 0.0, 4.531], [2.088, 4.176, 4.531], [6.258, 6.278, 5.914], [6.258, 2.073, 5.912], [2.097, 6.276, 5.915], [2.097, 2.075, 5.914], [0.003, 6.304, 7.481], [0.002, 2.042, 7.478], [4.18, 2.042, 7.521], [4.18, 6.304, 7.522], [-0.001, 4.172, 8.965], [4.203, 4.172, 9.028], [0.014, -0.001, 9.139], [4.178, -0.002, 9.206], [2.068, 4.169, 10.319], [6.316, 4.172, 10.366], [6.313, -0.004, 10.584], [2.053, -0.004, 10.605], [2.048, 6.118, 11.857], [2.051, 2.223, 11.864], [6.343, 6.17, 11.866], [6.345, 2.175, 11.863], [4.212, 5.802, 13.375], [4.22, 2.53, 13.386], [8.37, 5.764, 13.606], [0.018, 2.563, 13.61], [2.909, 8.329, 14.126], [4.193, 4.16, 15.598], [7.0, 4.158, 15.612], [1.381, 4.163, 15.654], [1.39, 1.376, 15.703], [1.387, 6.948, 15.71], [6.995, 1.382, 15.707], [6.995, 6.932, 15.7], [4.221, 1.398, 15.792], [4.224, 6.923, 15.791], [8.337, 8.338, 17.033], [2.787, 2.802, 17.013], [2.786, 5.526, 17.01], [5.632, 2.82, 17.009], [5.636, 5.505, 17.012], [8.337, 2.779, 17.038], [8.337, 5.544, 17.038], [5.648, 8.331, 17.051], [2.774, 8.331, 17.073], [4.195, 4.164, 18.465], [1.405, 1.379, 18.518], [1.406, 6.942, 18.534], [1.406, 4.163, 18.499], [6.984, 4.16, 18.503], [6.974, 6.94, 18.539], [6.97, 1.381, 18.536], [4.192, 1.377, 18.529], [4.191, 6.945, 18.527], [5.573, 2.777, 19.906], [5.588, 8.333, 19.921], [5.578, 5.551, 19.912], [2.804, 2.775, 19.898], [2.805, 8.338, 19.917], [2.808, 5.545, 19.905], [0.022, 2.768, 19.923], [0.003, 8.337, 19.919], [0.016, 5.556, 19.93], [4.189, 1.378, 21.343], [4.187, 6.944, 21.346], [4.194, 4.162, 21.336], [1.406, 1.372, 21.353], [1.405, 6.948, 21.384], [1.41, 4.162, 21.35], [6.972, 1.381, 21.363], [6.974, 6.944, 21.391], [6.974, 4.162, 21.348], [5.578, 2.775, 22.821], [5.575, 8.328, 22.804], [5.581, 5.566, 22.806], [2.798, 2.767, 22.791], [2.814, 8.329, 22.812], [2.797, 5.561, 22.808], [0.01, 2.778, 22.816], [0.0, 8.328, 22.822], [0.007, 5.555, 22.83]]}}, {"contact_face": "(110)", "contact_strains_percent": [5.0, -1.0], "area_angstrom2": 69.7, "formula": "As16Be33Ga37Pd42Sb16", "electron_barrier_eV": 0.22, "hole_barrier_eV": 0.19, "interface_energy_J_per_m2": 0.78, "k_mesh": [4, 2, 1], "largest_force_eV_per_angstrom": 0.068, "relaxation_settled": true, "thickest_mixed_layer_angstrom": 0.4, "contact_atoms": 75, "contact_atoms_over_3.6_angstrom_from_the_semiconductors": 39, "structure_from_the_learned_potential": {"lattice_angstrom": [[4.176, 4.176, 0.0], [-8.351, 8.351, 0.0], [-3.203, 3.245, 37.751]], "species": ["Pd", "Be", "Pd", "Pd", "Be", "Pd", "Pd", "Be", "Pd", "Be", "Be", "Be", "Pd", "Pd", "Pd", "Pd", "Ga", "Ga", "Ga", "Ga", "Pd", "Pd", "Sb", "Sb", "Sb", "Sb", "Ga", "Ga", "Ga", "Ga", "As", "As", "As", "As", "Ga", "Ga", "Ga", "Ga", "Sb", "Sb", "Sb", "Sb", "Ga", "Ga", "Ga", "Ga", "As", "As", "As", "As", "Ga", "Ga", "Ga", "Ga", "Sb", "Sb", "Sb", "Sb", "Ga", "Ga", "Ga", "Ga", "As", "As", "As", "As", "Ga", "Ga", "Ga", "Ga", "Sb", "Sb", "Sb", "Sb", "Ga", "Ga", "Ga", "Ga", "As", "As", "As", "As", "Ga", "Ga", "Ga", "Ga", "Ga", "Pd", "Pd", "Pd", "Pd", "Pd", "Pd", "Be", "Be", "Be", "Be", "Be", "Be", "Be", "Be", "Pd", "Pd", "Pd", "Be", "Pd", "Pd", "Pd", "Pd", "Be", "Pd", "Be", "Pd", "Be", "Pd", "Be", "Pd", "Be", "Pd", "Be", "Pd", "Be", "Pd", "Be", "Pd", "Be", "Pd", "Be", "Pd", "Be", "Pd", "Be", "Pd", "Be", "Pd", "Be", "Pd", "Be", "Pd", "Be", "Pd", "Be", "Pd", "Be"], "cartesian_positions_angstrom": [[-0.876, 7.186, -14.69], [-5.361, 5.448, -14.664], [-5.684, 7.821, -14.642], [1.961, 4.38, -14.599], [-3.233, 7.513, -14.646], [-2.966, 5.154, -14.621], [-0.137, 2.287, -14.585], [-2.57, 2.684, -14.58], [-3.518, 9.902, -14.577], [-0.544, 4.733, -14.587], [-6.048, 10.252, -14.564], [-8.088, 8.195, -14.546], [0.43, 5.834, -12.661], [-4.921, 11.257, -12.641], [-1.647, 3.776, -12.667], [-7.003, 9.15, -12.616], [-0.091, 8.401, -12.575], [-4.452, 8.581, -12.519], [0.956, 3.349, -12.408], [2.878, 5.408, -12.36], [-2.476, 6.991, -12.359], [-5.774, 6.211, -12.273], [-3.618, 10.472, -10.418], [-0.659, 6.236, -10.305], [-3.996, 6.289, -10.253], [0.014, 2.052, -10.215], [-0.026, 8.287, -8.705], [-4.124, 8.449, -8.702], [-0.105, 4.198, -8.657], [-4.096, 12.446, -8.668], [-2.075, 8.387, -7.274], [-6.208, 8.383, -7.289], [2.081, 4.174, -7.357], [-2.149, 4.131, -7.261], [-2.098, 6.269, -5.912], [-6.25, 6.293, -5.902], [-6.267, 10.467, -5.917], [2.088, 6.223, -5.907], [0.0, 6.264, -4.326], [-4.176, 6.264, -4.326], [-4.176, 10.439, -4.326], [0.0, 2.088, -4.326], [-4.176, 4.176, -2.748], [-4.176, 8.351, -2.748], [0.0, 0.0, -2.748], [0.0, 4.176, -2.748], [-2.088, 8.351, -1.374], [-6.264, 8.351, -1.374], [2.088, 4.176, -1.374], [-2.088, 4.176, -1.374], [-2.088, 6.264, 0.0], [-6.264, 6.264, 0.0], [-6.264, 10.439, 0.0], [2.088, 6.264, 0.0], [0.0, 6.264, 1.579], [-4.176, 6.264, 1.579], [-4.176, 10.439, 1.579], [0.0, 2.088, 1.579], [-4.176, 4.176, 3.158], [-4.176, 8.351, 3.158], [0.0, 0.0, 3.158], [0.0, 4.176, 3.158], [-2.088, 8.351, 4.531], [-6.264, 8.351, 4.531], [2.088, 4.176, 4.531], [-2.088, 4.176, 4.531], [-2.101, 6.264, 5.914], [-6.248, 6.258, 5.927], [-6.24, 10.437, 5.891], [2.056, 6.272, 5.912], [0.009, 2.11, 7.429], [-4.168, 10.367, 7.503], [-0.038, 6.335, 7.52], [-4.16, 6.227, 7.547], [-8.332, 8.349, 8.956], [-0.018, 4.198, 9.024], [-4.115, 8.292, 9.163], [-4.188, 4.202, 9.246], [2.122, 4.366, 10.315], [-6.312, 8.319, 10.41], [-2.03, 3.922, 10.532], [-2.109, 8.362, 10.702], [1.795, 2.213, 11.315], [-1.466, 6.111, 11.423], [-1.749, 1.734, 12.386], [-7.081, 7.324, 12.722], [-5.025, 9.334, 13.203], [-2.495, 8.984, 13.198], [-2.008, 4.187, 13.234], [2.902, 3.472, 13.352], [-4.601, 6.836, 13.405], [0.104, 6.212, 13.402], [0.636, 1.49, 13.382], [0.458, 3.832, 13.491], [-4.354, 4.434, 13.534], [-2.252, 6.606, 13.671], [-5.739, 5.876, 15.25], [-3.646, 7.969, 15.256], [-0.905, 5.183, 15.294], [1.861, 2.448, 15.29], [-2.99, 3.125, 15.308], [-3.966, 10.394, 15.341], [-6.158, 8.337, 15.305], [1.554, 4.871, 15.349], [-0.229, 0.319, 15.344], [-3.292, 5.492, 15.408], [-0.624, 2.825, 15.389], [-1.245, 7.661, 15.421], [-1.951, 4.164, 17.36], [-2.296, 6.589, 17.351], [0.833, 1.384, 17.261], [0.494, 3.824, 17.249], [-4.726, 6.943, 17.26], [-5.073, 9.366, 17.222], [0.146, 6.245, 17.297], [-4.372, 4.513, 17.376], [2.94, 3.442, 17.272], [-1.604, 1.72, 17.314], [-2.635, 9.029, 17.311], [-7.152, 7.292, 17.274], [-0.544, 2.768, 19.248], [-0.889, 5.208, 19.263], [-6.114, 8.328, 19.218], [1.884, 2.409, 19.209], [-3.345, 5.562, 19.277], [-3.685, 7.986, 19.234], [1.529, 4.849, 19.237], [-2.993, 3.097, 19.264], [-4.025, 10.414, 19.239], [-0.199, 0.334, 19.208], [-1.241, 7.628, 19.27], [-5.773, 5.898, 19.234], [0.844, 1.378, 21.153], [0.514, 3.812, 21.251], [-4.734, 6.939, 21.203], [-5.093, 9.364, 21.171], [-1.943, 4.157, 21.202], [-2.291, 6.59, 21.238], [2.928, 3.464, 21.139], [-1.595, 1.704, 21.193], [-2.629, 9.018, 21.202], [-7.157, 7.305, 21.208], [0.156, 6.23, 21.235], [-4.377, 4.494, 21.229]]}, "structure_relaxed_in_r2scan": {"lattice_angstrom": [[4.176, 4.176, 0.0], [-8.351, 8.351, 0.0], [-3.196, 3.246, 37.799]], "species": ["Pd", "Be", "Pd", "Pd", "Be", "Pd", "Pd", "Be", "Pd", "Be", "Be", "Be", "Pd", "Pd", "Pd", "Pd", "Ga", "Ga", "Ga", "Ga", "Pd", "Pd", "Sb", "Sb", "Sb", "Sb", "Ga", "Ga", "Ga", "Ga", "As", "As", "As", "As", "Ga", "Ga", "Ga", "Ga", "Sb", "Sb", "Sb", "Sb", "Ga", "Ga", "Ga", "Ga", "As", "As", "As", "As", "Ga", "Ga", "Ga", "Ga", "Sb", "Sb", "Sb", "Sb", "Ga", "Ga", "Ga", "Ga", "As", "As", "As", "As", "Ga", "Ga", "Ga", "Ga", "Sb", "Sb", "Sb", "Sb", "Ga", "Ga", "Ga", "Ga", "As", "As", "As", "As", "Ga", "Ga", "Ga", "Ga", "Ga", "Pd", "Pd", "Pd", "Pd", "Pd", "Pd", "Be", "Be", "Be", "Be", "Be", "Be", "Be", "Be", "Pd", "Pd", "Pd", "Be", "Pd", "Pd", "Pd", "Pd", "Be", "Pd", "Be", "Pd", "Be", "Pd", "Be", "Pd", "Be", "Pd", "Be", "Pd", "Be", "Pd", "Be", "Pd", "Be", "Pd", "Be", "Pd", "Be", "Pd", "Be", "Pd", "Be", "Pd", "Be", "Pd", "Be", "Pd", "Be", "Pd", "Be", "Pd", "Be"], "cartesian_positions_angstrom": [[-0.891, 7.196, -14.704], [-5.369, 5.455, -14.651], [-5.672, 7.823, -14.68], [1.946, 4.396, -14.592], [-3.239, 7.514, -14.626], [-2.992, 5.142, -14.691], [-0.139, 2.29, -14.609], [-2.582, 2.706, -14.594], [-3.53, 9.903, -14.618], [-0.576, 4.743, -14.598], [-6.053, 10.235, -14.574], [-8.08, 8.194, -14.549], [0.406, 5.824, -12.69], [-4.934, 11.276, -12.684], [-1.656, 3.78, -12.713], [-7.014, 9.131, -12.657], [-0.074, 8.39, -12.585], [-4.447, 8.633, -12.531], [0.931, 3.331, -12.382], [2.862, 5.423, -12.29], [-2.538, 6.896, -12.377], [-5.707, 6.28, -12.229], [-3.616, 10.499, -10.416], [-0.676, 6.224, -10.291], [-3.961, 6.29, -10.192], [0.04, 2.035, -10.176], [-0.019, 8.27, -8.691], [-4.114, 8.48, -8.696], [-0.107, 4.191, -8.644], [-4.084, 12.432, -8.631], [-2.07, 8.383, -7.266], [-6.197, 8.376, -7.266], [2.08, 4.169, -7.344], [-2.142, 4.122, -7.239], [-2.097, 6.268, -5.911], [-6.246, 6.282, -5.895], [-6.268, 10.463, -5.911], [2.088, 6.216, -5.899], [0.0, 6.264, -4.326], [-4.176, 6.264, -4.326], [-4.176, 10.439, -4.326], [0.0, 2.088, -4.326], [-4.176, 4.176, -2.748], [-4.176, 8.351, -2.748], [0.0, 0.0, -2.748], [0.0, 4.176, -2.748], [-2.088, 8.351, -1.374], [-6.264, 8.351, -1.374], [2.088, 4.176, -1.374], [-2.088, 4.176, -1.374], [-2.088, 6.264, 0.0], [-6.264, 6.264, 0.0], [-6.264, 10.439, 0.0], [2.088, 6.264, 0.0], [0.0, 6.264, 1.579], [-4.176, 6.264, 1.579], [-4.176, 10.439, 1.579], [0.0, 2.088, 1.579], [-4.176, 4.176, 3.158], [-4.176, 8.351, 3.158], [0.0, 0.0, 3.158], [0.0, 4.176, 3.158], [-2.088, 8.351, 4.531], [-6.264, 8.351, 4.531], [2.088, 4.176, 4.531], [-2.088, 4.176, 4.531], [-2.101, 6.264, 5.906], [-6.249, 6.257, 5.932], [-6.236, 10.435, 5.888], [2.048, 6.272, 5.91], [0.007, 2.117, 7.413], [-4.169, 10.357, 7.504], [-0.046, 6.347, 7.503], [-4.155, 6.23, 7.536], [-8.342, 8.357, 8.932], [-0.028, 4.208, 8.987], [-4.108, 8.279, 9.157], [-4.2, 4.204, 9.222], [2.105, 4.361, 10.267], [-6.313, 8.34, 10.379], [-2.039, 3.935, 10.486], [-2.099, 8.339, 10.677], [1.833, 2.228, 11.335], [-1.433, 6.101, 11.407], [-1.752, 1.703, 12.352], [-7.072, 7.341, 12.662], [-5.004, 9.337, 13.203], [-2.5, 8.992, 13.188], [-1.984, 4.159, 13.229], [2.927, 3.474, 13.37], [-4.62, 6.844, 13.422], [0.096, 6.21, 13.412], [0.667, 1.476, 13.4], [0.481, 3.832, 13.513], [-4.357, 4.445, 13.526], [-2.263, 6.616, 13.654], [-5.757, 5.85, 15.241], [-3.625, 7.999, 15.247], [-0.91, 5.158, 15.282], [1.866, 2.452, 15.294], [-2.975, 3.132, 15.288], [-3.964, 10.402, 15.345], [-6.17, 8.345, 15.309], [1.558, 4.863, 15.361], [-0.234, 0.322, 15.352], [-3.294, 5.494, 15.396], [-0.608, 2.818, 15.392], [-1.234, 7.651, 15.421], [-1.954, 4.164, 17.348], [-2.291, 6.59, 17.34], [0.832, 1.38, 17.279], [0.495, 3.826, 17.258], [-4.724, 6.948, 17.241], [-5.062, 9.357, 17.216], [0.156, 6.237, 17.295], [-4.376, 4.514, 17.367], [2.942, 3.444, 17.287], [-1.606, 1.726, 17.31], [-2.629, 9.029, 17.317], [-7.144, 7.284, 17.279], [-0.551, 2.778, 19.245], [-0.88, 5.221, 19.268], [-6.108, 8.325, 19.22], [1.887, 2.41, 19.228], [-3.34, 5.556, 19.261], [-3.687, 7.973, 19.232], [1.531, 4.856, 19.264], [-3.006, 3.093, 19.264], [-4.019, 10.407, 19.255], [-0.197, 0.335, 19.236], [-1.243, 7.63, 19.269], [-5.759, 5.9, 19.243], [0.845, 1.385, 21.146], [0.509, 3.823, 21.275], [-4.716, 6.928, 21.199], [-5.09, 9.356, 21.204], [-1.949, 4.16, 21.203], [-2.289, 6.588, 21.266], [2.934, 3.465, 21.153], [-1.594, 1.716, 21.225], [-2.627, 9.004, 21.219], [-7.146, 7.293, 21.23], [0.137, 6.258, 21.258], [-4.378, 4.502, 21.252]]}}, {"contact_face": "(110)", "contact_strains_percent": [5.0, -1.0], "area_angstrom2": 69.7, "formula": "As16Be32Ga35Pd42Sb16", "electron_barrier_eV": 0.02, "hole_barrier_eV": 0.39, "interface_energy_J_per_m2": 0.77, "k_mesh": [4, 4, 1], "largest_force_eV_per_angstrom": 0.102, "relaxation_settled": true, "thickest_mixed_layer_angstrom": 0.9, "contact_atoms": 74, "contact_atoms_over_3.6_angstrom_from_the_semiconductors": 39, "structure_from_the_learned_potential": {"lattice_angstrom": [[8.351, 0.0, 0.0], [0.0, 8.351, 0.0], [0.682, 4.109, 36.793]], "species": ["Pd", "Pd", "Pd", "Pd", "Pd", "Be", "Pd", "Be", "Be", "Be", "Be", "Be", "Be", "Pd", "Pd", "Pd", "Pd", "Pd", "Ga", "Ga", "Ga", "Ga", "Ga", "Pd", "Sb", "Sb", "Sb", "Sb", "Ga", "Ga", "Ga", "Ga", "As", "As", "As", "As", "Ga", "Ga", "Ga", "Ga", "Sb", "Sb", "Sb", "Sb", "Ga", "Ga", "Ga", "Ga", "As", "As", "As", "As", "Ga", "Ga", "Ga", "Ga", "Sb", "Sb", "Sb", "Sb", "Ga", "Ga", "Ga", "Ga", "As", "As", "As", "As", "Ga", "Ga", "Ga", "Ga", "Sb", "Sb", "Sb", "Sb", "Ga", "Ga", "Ga", "Ga", "As", "As", "As", "As", "Pd", "Ga", "Ga", "Pd", "Pd", "Pd", "Pd", "Be", "Pd", "Be", "Be", "Be", "Be", "Be", "Be", "Pd", "Pd", "Pd", "Pd", "Pd", "Pd", "Pd", "Be", "Pd", "Be", "Pd", "Be", "Pd", "Be", "Pd", "Be", "Pd", "Be", "Pd", "Be", "Pd", "Be", "Pd", "Be", "Pd", "Be", "Pd", "Be", "Pd", "Be", "Pd", "Be", "Pd", "Be", "Pd", "Be", "Pd", "Be", "Pd", "Be", "Pd", "Be"], "cartesian_positions_angstrom": [[2.104, 4.374, -15.006], [2.089, 0.184, -14.937], [7.679, 4.323, -14.91], [4.884, 4.334, -14.893], [4.881, 0.162, -14.886], [6.283, 2.244, -14.851], [7.682, 0.154, -14.876], [3.484, 2.258, -14.839], [3.518, 6.427, -14.85], [0.683, 6.455, -14.856], [6.273, 6.418, -14.789], [0.75, 2.226, -14.814], [0.758, 0.212, -12.948], [2.062, 6.474, -12.925], [7.718, 2.161, -12.858], [4.896, 2.231, -12.84], [7.708, 6.426, -12.762], [4.839, 6.406, -12.712], [0.79, 4.22, -12.762], [3.374, 0.218, -12.735], [3.396, 4.233, -12.752], [6.303, 4.333, -12.619], [6.31, 0.104, -12.58], [2.067, 2.155, -11.88], [0.592, 6.305, -10.33], [3.617, 6.277, -10.278], [0.008, 2.055, -10.264], [4.154, 2.089, -10.243], [0.066, 4.201, -8.732], [0.071, 8.329, -8.663], [4.123, 8.338, -8.659], [4.112, 4.196, -8.668], [6.271, 8.309, -7.353], [6.275, 4.226, -7.381], [2.095, 0.022, -7.216], [2.076, 4.168, -7.244], [6.264, 6.258, -5.921], [6.267, 2.101, -5.962], [2.087, 6.262, -5.879], [2.086, 2.104, -5.864], [8.351, 6.264, -4.326], [0.0, 2.088, -4.326], [4.176, 6.264, -4.326], [4.176, 2.088, -4.326], [0.0, 0.0, -2.748], [0.0, 4.176, -2.748], [4.176, 0.0, -2.748], [4.176, 4.176, -2.748], [6.264, 8.351, -1.374], [6.264, 4.176, -1.374], [2.088, 0.0, -1.374], [2.088, 4.176, -1.374], [6.264, 6.264, 0.0], [6.264, 2.088, 0.0], [2.088, 6.264, 0.0], [2.088, 2.088, 0.0], [8.351, 6.264, 1.579], [0.0, 2.088, 1.579], [4.176, 6.264, 1.579], [4.176, 2.088, 1.579], [0.0, 0.0, 3.158], [0.0, 4.176, 3.158], [4.176, 0.0, 3.158], [4.176, 4.176, 3.158], [6.264, 8.351, 4.531], [6.264, 4.176, 4.531], [2.088, 0.0, 4.531], [2.088, 4.176, 4.531], [6.275, 6.268, 5.907], [6.28, 2.086, 5.9], [2.07, 6.268, 5.907], [2.068, 2.086, 5.899], [4.174, 2.071, 7.452], [4.172, 6.288, 7.455], [-0.002, 2.023, 7.538], [-0.004, 6.264, 7.555], [4.177, 4.173, 8.969], [0.003, 4.134, 9.062], [4.177, 0.012, 9.038], [0.001, 8.316, 9.224], [2.172, 4.376, 10.527], [6.175, 4.379, 10.53], [2.209, -0.019, 10.604], [6.14, -0.02, 10.605], [-0.002, 3.656, 11.544], [-0.001, 1.221, 11.967], [4.173, 4.151, 12.061], [2.553, 2.114, 12.045], [5.795, 2.114, 12.046], [2.73, 6.378, 12.085], [5.62, 6.376, 12.087], [4.177, 0.147, 12.168], [-0.001, 6.517, 12.255], [4.173, 2.12, 13.901], [4.176, 6.414, 13.982], [1.354, 6.367, 14.041], [6.994, 6.369, 14.043], [1.345, 2.242, 14.067], [7.007, 2.242, 14.061], [2.764, 0.105, 14.053], [5.587, 0.104, 14.054], [2.747, 4.26, 14.104], [5.603, 4.262, 14.104], [-0.001, 4.327, 14.171], [0.001, 0.15, 14.182], [2.791, 2.181, 16.007], [1.407, 0.113, 16.047], [2.781, 6.373, 15.993], [1.372, 4.285, 16.039], [5.561, 2.181, 15.996], [4.177, 0.097, 15.952], [5.572, 6.374, 16.001], [4.177, 4.284, 15.975], [-0.002, 2.208, 16.055], [6.946, 0.112, 16.041], [0.002, 6.398, 16.095], [6.978, 4.286, 16.037], [2.79, 4.297, 17.964], [1.403, 2.192, 17.989], [2.794, 0.094, 17.974], [1.416, 6.372, 18.002], [5.566, 4.276, 17.971], [4.19, 2.196, 17.976], [5.564, 0.11, 17.975], [4.175, 6.364, 17.974], [-0.002, 4.272, 18.008], [6.936, 2.193, 17.99], [-0.002, 0.127, 18.007], [6.944, 6.369, 17.999], [2.791, 6.363, 19.968], [1.386, 4.28, 19.937], [2.788, 2.217, 19.904], [1.38, 0.106, 19.918], [5.573, 6.364, 19.948], [4.196, 4.281, 19.936], [5.57, 2.193, 19.971], [4.206, 0.106, 19.926], [-0.0, 6.355, 19.952], [6.948, 4.281, 19.958], [-0.005, 2.195, 19.974], [6.949, 0.098, 19.952]]}, "structure_relaxed_in_r2scan": {"lattice_angstrom": [[8.351, 0.0, 0.0], [0.0, 8.351, 0.0], [0.704, 4.031, 36.779]], "species": ["Pd", "Pd", "Pd", "Pd", "Pd", "Be", "Pd", "Be", "Be", "Be", "Be", "Be", "Be", "Pd", "Pd", "Pd", "Pd", "Pd", "Ga", "Ga", "Ga", "Ga", "Ga", "Pd", "Sb", "Sb", "Sb", "Sb", "Ga", "Ga", "Ga", "Ga", "As", "As", "As", "As", "Ga", "Ga", "Ga", "Ga", "Sb", "Sb", "Sb", "Sb", "Ga", "Ga", "Ga", "Ga", "As", "As", "As", "As", "Ga", "Ga", "Ga", "Ga", "Sb", "Sb", "Sb", "Sb", "Ga", "Ga", "Ga", "Ga", "As", "As", "As", "As", "Ga", "Ga", "Ga", "Ga", "Sb", "Sb", "Sb", "Sb", "Ga", "Ga", "Ga", "Ga", "As", "As", "As", "As", "Pd", "Ga", "Ga", "Pd", "Pd", "Pd", "Pd", "Be", "Pd", "Be", "Be", "Be", "Be", "Be", "Be", "Pd", "Pd", "Pd", "Pd", "Pd", "Pd", "Pd", "Be", "Pd", "Be", "Pd", "Be", "Pd", "Be", "Pd", "Be", "Pd", "Be", "Pd", "Be", "Pd", "Be", "Pd", "Be", "Pd", "Be", "Pd", "Be", "Pd", "Be", "Pd", "Be", "Pd", "Be", "Pd", "Be", "Pd", "Be", "Pd", "Be", "Pd", "Be"], "cartesian_positions_angstrom": [[2.089, 4.434, -15.029], [2.079, 0.216, -14.982], [7.675, 4.347, -14.886], [4.857, 4.361, -14.882], [4.856, 0.199, -14.876], [6.268, 2.263, -14.802], [7.679, 0.186, -14.862], [3.438, 2.29, -14.791], [3.477, 6.456, -14.885], [0.691, 6.485, -14.909], [6.245, 6.449, -14.777], [0.764, 2.257, -14.78], [0.796, 0.261, -12.971], [2.022, 6.503, -13.003], [7.718, 2.156, -12.82], [4.878, 2.226, -12.784], [7.678, 6.41, -12.8], [4.824, 6.403, -12.752], [0.802, 4.228, -12.749], [3.341, 0.224, -12.747], [3.365, 4.25, -12.748], [6.285, 4.321, -12.632], [6.302, 0.109, -12.595], [2.073, 2.19, -11.886], [0.631, 6.283, -10.356], [3.601, 6.255, -10.282], [0.082, 2.035, -10.249], [4.064, 2.076, -10.22], [0.073, 4.195, -8.746], [0.071, 8.302, -8.681], [4.138, 8.313, -8.673], [4.127, 4.199, -8.668], [6.278, 8.299, -7.349], [6.284, 4.213, -7.37], [2.098, 0.0, -7.228], [2.079, 4.163, -7.244], [6.266, 6.252, -5.919], [6.269, 2.089, -5.968], [2.088, 6.255, -5.887], [2.086, 2.089, -5.882], [8.351, 6.264, -4.326], [0.0, 2.088, -4.326], [4.176, 6.264, -4.326], [4.176, 2.088, -4.326], [0.0, 0.0, -2.748], [0.0, 4.176, -2.748], [4.176, 0.0, -2.748], [4.176, 4.176, -2.748], [6.264, 8.351, -1.374], [6.264, 4.176, -1.374], [2.088, 0.0, -1.374], [2.088, 4.176, -1.374], [6.264, 6.264, 0.0], [6.264, 2.088, 0.0], [2.088, 6.264, 0.0], [2.088, 2.088, 0.0], [8.351, 6.264, 1.579], [0.0, 2.088, 1.579], [4.176, 6.264, 1.579], [4.176, 2.088, 1.579], [0.0, 0.0, 3.158], [0.0, 4.176, 3.158], [4.176, 0.0, 3.158], [4.176, 4.176, 3.158], [6.264, 8.351, 4.531], [6.264, 4.176, 4.531], [2.088, 0.0, 4.531], [2.088, 4.176, 4.531], [6.271, 6.265, 5.913], [6.272, 2.08, 5.916], [2.069, 6.266, 5.913], [2.07, 2.079, 5.915], [4.169, 2.06, 7.481], [4.168, 6.267, 7.463], [-0.006, 1.984, 7.532], [-0.007, 6.238, 7.542], [4.163, 4.16, 9.004], [0.002, 4.1, 9.046], [4.169, -0.02, 9.063], [-0.006, 8.271, 9.223], [2.148, 4.418, 10.532], [6.185, 4.414, 10.518], [2.163, -0.001, 10.608], [6.163, -0.003, 10.613], [-0.014, 3.666, 11.512], [0.01, 1.249, 12.03], [4.179, 4.161, 12.074], [2.556, 2.136, 12.056], [5.804, 2.137, 12.051], [2.74, 6.395, 12.125], [5.626, 6.386, 12.127], [4.181, 0.164, 12.22], [0.005, 6.626, 12.221], [4.178, 2.149, 13.887], [4.177, 6.434, 14.018], [1.33, 6.403, 14.042], [7.032, 6.401, 14.05], [1.332, 2.254, 14.08], [7.045, 2.263, 14.066], [2.766, 0.119, 14.062], [5.603, 0.117, 14.058], [2.75, 4.266, 14.103], [5.623, 4.272, 14.1], [0.007, 4.362, 14.156], [0.005, 0.159, 14.241], [2.795, 2.187, 15.997], [1.414, 0.12, 16.06], [2.776, 6.379, 15.974], [1.368, 4.299, 16.025], [5.57, 2.19, 15.981], [4.192, 0.096, 15.953], [5.579, 6.383, 15.996], [4.192, 4.302, 15.964], [0.003, 2.228, 16.076], [6.939, 0.116, 16.065], [0.002, 6.402, 16.109], [6.985, 4.302, 16.033], [2.794, 4.302, 17.919], [1.402, 2.192, 17.986], [2.799, 0.086, 17.947], [1.414, 6.372, 18.011], [5.571, 4.279, 17.963], [4.205, 2.194, 17.955], [5.57, 0.112, 17.981], [4.178, 6.369, 17.952], [0.003, 4.281, 18.011], [6.936, 2.191, 17.984], [0.003, 0.119, 18.026], [6.95, 6.374, 18.019], [2.8, 6.349, 19.944], [1.401, 4.262, 19.91], [2.796, 2.211, 19.857], [1.398, 0.106, 19.904], [5.577, 6.345, 19.962], [4.188, 4.263, 19.902], [5.585, 2.184, 19.966], [4.194, 0.109, 19.906], [0.002, 6.335, 19.977], [6.959, 4.278, 19.959], [-0.012, 2.184, 19.972], [6.963, 0.076, 19.96]]}}], "notes_on_the_results": {"notes": ["at electron barriers under 0.19 eV the Fermi level is inside r²SCAN's own conduction band, whose electrons may hold the barrier up", "the search could add or remove atoms at the chemical potentials given, as if from a reservoir, and the interface energy includes what that gained; had the two crystals been their only source, with pure elements left over or the alloy's proportions shifted, the same cells would give 1.42 J/m², or less if those elements reacted in turn", "along (001) this ordered alloy is a stack of pure planes, and the search tried only three of each face's four endings, so which parent compound's layer meets the contact, and a surplus of up to a plane, may come from that limit or from only a slight preference"]}, "run_times": ["structure search with the learned potential PET-MAD, 5 runs (141 to 161 atoms): 654 to 1,065 s each on 16 vCPUs (AMD EPYC, Intel Xeon).", "r²SCAN relaxation in our DFT code, 3 runs (141 to 156 atoms): 159 to 234 s each on 16 vCPUs (AMD EPYC, Intel Xeon).", "r²SCAN single point in our DFT code (156 atoms): 735 s on 60 vCPUs (Intel Xeon).", "r²SCAN single point in our DFT code, 2 runs (141 to 144 atoms): 139 to 286 s each on 16 vCPUs (AMD EPYC)."]}